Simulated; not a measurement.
{"material": "amorphous SiO₂/largely crystalline HfO₂ with an oxide layer of 50% Sr and 50% Zr, at 10.9×10¹⁴ cations/cm²", "family": "thinner and thicker dipole layers between amorphous silica and largely crystalline hafnia", "design": {"dopant": "Zr", "codopant": "Sr", "share": 50, "cations": 12}, "added_cations_1e14_per_cm2": {"Sr": 5.44, "Zr": 5.44}, "method": "Learned potentials made this structure. NEP89 quenched the two films, and PET-MAD relaxed them, and then, with every mass set to 25 u, melted the middle of the stack at 5000 K, held it at 3200 K for 4.5 ps, cooled it to 1400 K in 9 ps and then to 100 K, and relaxed it. r²SCAN at 500 eV (PAW, Γ point, dipole correction) then relaxed it for up to 12 steps, towards 0.12 eV/Å. Atoms tagged 0 stayed where the potentials put them, and those tagged 2 moved as one body. The undoped stacks' and crystalline oxides' values were calculated beforehand in the DFT code, with the same PAW files. A threshold shift is the vacuum step of a blank, which is the same stack with a layer of HfO₂, less this stack's. The blank's layer has as many cations as this one. What HSE06 adds to the blank is taken from a blank with eight. No cell was tested for whether bonds still join the silica to the hafnia.", "check_against_measurements": "At this dose the method failed its check. With La, Al and Y, mean shifts from the blank were 0.37 V off, where predicting no shift gives 0.29, though the three came out in the measured order. From the stack with no layer, which wasn't the check's zero, they were 0.20 V off. The measured values were interpolated or scaled from other doses, and the other elements and quantities are unchecked at this one. Measured with Sr alone, in other stacks: the most negative of five caps of unknown dose (Kirsch et al., Applied Physics Letters, 2008), whose shifts were 0.25 to 0.6 V in size (Sivasubramani et al., VLSI Symposium 2007). No measured shift was compared for Zr.", "limits": "There is no silicon channel, gate metal or fixed charge, and the layer was put at the interface by hand. The potentials have no explicit long-range electrostatics. PET-MAD's energies favour large dipoles more than r²SCAN's do, so it probably exaggerates differences between layers. The slab's free faces can set its gap. The melt's height is fixed by an assumed volume for each oxide, which the added thickness mostly repeats.", "note": "This is one small glass. Its step scatters from glass to glass by 0.6 to 1.2 V, depending on the layer, so only the mean of many is a prediction. A state's shares are as the DFT code divides it among the atoms, and another division would give other shares.", "zero_of_the_shifts": "The blank only adds HfO₂ to HfO₂, which should shift nothing, yet its vacuum step lies 0.41 ± 0.05 V from that of the stack with no layer, for an unknown cause. So the zero of these shifts is unsure by about that much, and those from the blank were mostly more negative than the measured ones.", "threshold_shift_of_all_cells_V": {"mean": -0.906, "standard_error": 0.074, "cells": 127, "mean_from_the_stack_with_no_layer": -0.501}, "r2SCAN": {"vacuum_step_hafnia_less_silica_eV": 0.803, "slab_gap_eV": 3.539, "highest_filled_state_shares": {"Si": 0.0, "O": 0.95, "Hf": 0.04, "Zr": 0.0, "Sr": 0.0}, "lowest_empty_state_shares": {"Si": 0.26, "O": 0.7, "Hf": 0.0, "Zr": 0.02, "Sr": 0.02}, "threshold_shift_V": -2.529, "largest_force_left_eV_per_angstrom": 0.412, "dopants": {"Sr": {"effective_coordination_number": 5.87, "oxygen_bond_angstrom": 2.56, "share_of_its_oxygens_on_Si": 0.56, "share_of_its_oxygens_on_Hf": 0.44}, "Zr": {"effective_coordination_number": 5.28, "oxygen_bond_angstrom": 2.076, "share_of_its_oxygens_on_Si": 0.47, "share_of_its_oxygens_on_Hf": 0.5}}, "Si_O_Si_bridges": 38, "oxygens_on_one_Si": 20, "O_O_bonds": 0}, "structure_from_the_learned_potentials": {"cell_angstrom": [10.5, 10.5, 30.0], "elements": "Si Si O O O O Si Si O Si Si Si O O Si O O O O O Si Si Si O Si Si O O Si Si O Si O O O O O Si Si O O O O O O O O O O O Si O Si O O O Si O O O Si O O O O O O O O Si Si O O O O O O O O Hf Hf O Hf Hf O O Hf O O Hf Hf O O O Hf O O O O O O O Hf O O Hf Hf Hf Hf O O Hf Hf O O O Hf Hf O O O O O O Hf O O Hf Hf O O O O Hf O O Hf O O O Hf O Hf O O O O Zr Zr Sr Sr O Zr O O Zr O O O Zr O Sr O Sr O O Sr O Sr Zr O O O O", "tags": "010100010111011111010101011000001110111100011011101101011010000110011010122222112222222112211212121211111112222112212221112122121212211111221111111111111111111111111111111111", "positions_angstrom": [[0.085, 1.847, 6.125], [1.234, 8.349, 9.232], [5.733, 1.923, 8.787], [2.3, 0.273, 13.366], [9.48, 2.924, 5.494], [9.494, 8.159, 6.065], [8.336, 3.964, 6.121], [8.269, 10.259, 12.966], [6.788, 7.422, 5.835], [2.908, 6.511, 15.796], [5.567, 1.185, 10.335], [7.619, 4.628, 13.62], [6.843, 3.628, 5.546], [5.697, 5.743, 10.925], [4.696, 6.937, 10.962], [3.78, 3.729, 12.181], [8.265, 4.16, 14.976], [9.193, 10.134, 14.221], [8.656, 5.58, 6.016], [8.981, 0.399, 11.606], [0.212, 9.227, 6.416], [1.55, 1.503, 14.197], [4.4, 2.756, 8.392], [2.398, 2.494, 15.159], [8.275, 7.118, 6.497], [8.922, 7.713, 9.494], [1.902, 9.216, 10.414], [4.267, 8.167, 5.054], [3.259, 9.254, 5.804], [3.869, 7.798, 8.172], [1.657, 8.867, 5.693], [5.261, 3.991, 5.807], [1.377, 7.142, 16.192], [4.724, 7.991, 12.205], [6.245, 1.286, 15.764], [4.216, 2.88, 5.182], [10.089, 7.342, 12.746], [5.178, 3.055, 12.618], [5.795, 0.755, 14.341], [3.598, 3.568, 9.579], [1.594, 2.156, 5.576], [10.28, 0.24, 5.929], [2.362, 7.375, 8.6], [4.676, 7.854, 9.582], [0.134, 4.879, 13.398], [8.092, 7.309, 8.117], [8.513, 1.426, 9.138], [4.203, 0.527, 10.825], [6.04, 4.134, 13.467], [3.715, 9.208, 7.374], [8.521, 7.296, 12.398], [8.777, 9.301, 9.554], [5.203, 6.975, 5.733], [0.575, 2.124, 13.056], [8.313, 3.641, 7.701], [6.854, 8.585, 15.983], [8.293, 0.198, 10.15], [0.012, 2.103, 7.726], [10.498, 7.337, 9.635], [4.516, 6.73, 7.172], [3.172, 1.799, 5.853], [5.078, 5.465, 5.107], [3.427, 1.845, 7.464], [8.281, 6.919, 10.774], [9.698, 3.57, 9.906], [3.462, 0.288, 5.296], [4.916, 3.97, 7.419], [5.933, 2.522, 11.261], [6.703, 0.062, 10.359], [9.313, 2.744, 8.595], [3.097, 4.399, 10.888], [0.502, 9.185, 8.034], [10.47, 2.135, 17.738], [4.255, 4.282, 23.134], [1.779, 2.526, 24.891], [4.588, 6.031, 24.945], [9.837, 2.524, 24.946], [1.779, 6.029, 24.892], [3.878, 7.744, 15.376], [1.17, 8.402, 17.723], [3.145, 9.528, 23.418], [7.028, 9.53, 24.89], [5.733, 7.777, 24.52], [0.481, 4.274, 24.521], [4.255, 0.779, 23.134], [1.727, 7.779, 22.933], [0.48, 7.775, 24.52], [8.311, 4.006, 12.258], [0.059, 7.65, 19.311], [0.483, 0.774, 24.521], [8.396, 9.527, 23.418], [9.945, 9.439, 17.539], [5.309, 4.272, 19.067], [9.507, 0.776, 23.133], [1.702, 0.732, 20.892], [6.978, 7.775, 22.933], [0.369, 9.778, 20.484], [1.779, 9.526, 24.891], [8.149, 9.505, 21.279], [7.029, 6.03, 24.893], [8.855, 6.14, 17.49], [0.335, 6.023, 21.114], [6.639, 4.283, 20.78], [5.596, 2.581, 21.097], [0.38, 2.393, 20.782], [1.57, 7.727, 20.849], [9.311, 5.965, 19.571], [3.144, 6.031, 23.419], [5.73, 0.777, 24.521], [4.587, 9.527, 24.945], [7.025, 2.526, 24.89], [5.654, 7.881, 14.527], [9.199, 9.427, 19.483], [9.838, 6.025, 24.943], [1.728, 4.278, 22.935], [2.641, 7.716, 19.047], [8.394, 2.524, 23.419], [8.395, 6.026, 23.418], [4.585, 2.531, 24.946], [2.894, 2.513, 21.293], [8.144, 2.49, 21.228], [2.526, 5.696, 14.419], [9.505, 4.273, 23.134], [5.668, 9.488, 20.646], [3.145, 2.53, 23.418], [6.977, 0.777, 22.934], [2.571, 0.97, 19.154], [5.73, 4.279, 24.522], [1.434, 4.287, 20.806], [6.975, 4.279, 22.935], [8.079, 6.02, 21.24], [1.728, 0.78, 22.933], [9.506, 7.776, 23.131], [6.616, 7.79, 20.836], [7.602, 6.295, 13.331], [2.887, 6.131, 21.172], [6.714, 0.835, 20.717], [2.771, 4.296, 19.373], [4.256, 7.779, 23.132], [9.837, 9.525, 24.945], [9.396, 2.653, 19.473], [8.045, 4.214, 19.313], [4.046, 5.915, 19.251], [5.537, 1.11, 19.101], [6.056, 6.15, 15.665], [3.566, 2.437, 17.467], [0.053, 4.404, 19.21], [3.18, 9.582, 12.001], [1.853, 1.46, 17.102], [4.815, 3.631, 15.9], [4.4, 9.613, 18.462], [4.795, 1.894, 13.657], [10.283, 3.536, 12.006], [2.769, 9.478, 21.33], [0.681, 0.813, 15.401], [7.023, 6.986, 17.177], [5.501, 6.077, 20.845], [3.218, 6.066, 11.057], [2.143, 8.061, 12.875], [1.516, 6.193, 12.722], [7.038, 0.752, 13.26], [8.65, 0.721, 16.305], [3.451, 5.652, 17.039], [7.283, 4.48, 10.058], [5.476, 7.265, 18.499], [7.924, 7.819, 19.25], [0.724, 9.057, 14.505], [1.504, 4.437, 11.208], [10.28, 4.728, 16.041], [4.122, 2.545, 19.464], [5.076, 9.816, 14.152], [7.732, 8.719, 12.622], [8.34, 0.777, 19.195], [2.254, 9.906, 17.081]]}, "structure_after_r2SCAN": {"cell_angstrom": [10.5, 10.5, 30.0], "elements": "Si Si O O O O Si Si O Si Si Si O O Si O O O O O Si Si Si O Si Si O O Si Si O Si O O O O O Si Si O O O O O O O O O O O Si O Si O O O Si O O O Si O O O O O O O O Si Si O O O O O O O O Hf Hf O Hf Hf O O Hf O O Hf Hf O O O Hf O O O O O O O Hf O O Hf Hf Hf Hf O O Hf Hf O O O Hf Hf O O O O O O Hf O O Hf Hf O O O O Hf O O Hf O O O Hf O Hf O O O O Zr Zr Sr Sr O Zr O O Zr O O O Zr O Sr O Sr O O Sr O Sr Zr O O O O", "tags": "010100010111011111010101011000001110111100011011101101011010000110011010122222112222222112211212121211111112222112212221112122121212211111221111111111111111111111111111111111", "positions_angstrom": [[0.085, 1.847, 6.125], [1.234, 8.358, 9.228], [5.733, 1.923, 8.787], [2.155, 0.406, 13.187], [9.48, 2.924, 5.494], [9.494, 8.159, 6.065], [8.336, 3.964, 6.121], [7.994, 10.084, 13.009], [6.788, 7.422, 5.835], [2.594, 6.743, 15.587], [5.537, 1.163, 10.3], [7.593, 4.457, 13.506], [6.843, 3.628, 5.546], [5.66, 5.705, 10.85], [4.682, 6.916, 10.884], [3.716, 3.812, 12.099], [8.207, 3.826, 14.82], [8.826, 9.916, 14.312], [8.656, 5.58, 6.016], [8.828, 0.218, 11.724], [0.212, 9.227, 6.416], [1.326, 1.679, 13.838], [4.4, 2.756, 8.392], [2.085, 2.749, 14.755], [8.275, 7.118, 6.497], [8.918, 7.702, 9.498], [1.892, 9.249, 10.365], [4.267, 8.167, 5.054], [3.259, 9.254, 5.804], [3.869, 7.798, 8.172], [1.657, 8.867, 5.693], [5.261, 3.991, 5.807], [1.05, 7.327, 15.881], [4.681, 7.9, 12.157], [5.703, 0.915, 15.742], [4.216, 2.88, 5.182], [10.008, 7.491, 12.62], [5.089, 3.087, 12.522], [5.434, 0.679, 14.204], [3.57, 3.588, 9.531], [1.594, 2.156, 5.576], [10.28, 0.24, 5.929], [2.362, 7.375, 8.6], [4.715, 7.873, 9.544], [0.027, 4.996, 13.234], [8.092, 7.309, 8.117], [8.58, 1.467, 9.304], [4.147, 0.54, 10.717], [5.978, 4.127, 13.369], [3.715, 9.208, 7.374], [8.437, 7.232, 12.365], [8.774, 9.297, 9.55], [5.203, 6.975, 5.733], [0.492, 2.115, 12.515], [8.313, 3.641, 7.701], [6.41, 8.641, 15.683], [8.269, 0.159, 10.213], [0.012, 2.103, 7.726], [10.498, 7.331, 9.629], [4.516, 6.73, 7.172], [3.172, 1.799, 5.853], [5.078, 5.465, 5.107], [3.427, 1.845, 7.464], [8.25, 6.866, 10.732], [9.695, 3.744, 9.768], [3.462, 0.288, 5.296], [4.916, 3.97, 7.419], [5.873, 2.502, 11.217], [6.667, 0.039, 10.306], [9.313, 2.744, 8.595], [3.043, 4.473, 10.799], [0.502, 9.185, 8.034], [10.086, 2.451, 17.29], [3.768, 4.513, 22.694], [1.291, 2.757, 24.451], [4.1, 6.262, 24.505], [9.35, 2.755, 24.506], [1.291, 6.26, 24.452], [3.566, 8.009, 15.308], [0.88, 8.69, 17.363], [2.657, 9.759, 22.978], [6.54, 9.761, 24.45], [5.245, 8.008, 24.08], [-0.006, 4.505, 24.081], [3.768, 1.01, 22.694], [1.24, 8.01, 22.493], [-0.007, 8.006, 24.08], [8.199, 3.848, 12.104], [-0.332, 7.901, 18.864], [-0.004, 1.006, 24.081], [7.908, 9.758, 22.978], [9.739, 9.859, 17.22], [4.872, 4.495, 18.688], [9.02, 1.007, 22.693], [1.256, 0.94, 20.462], [6.49, 8.006, 22.493], [-0.103, 9.979, 20.164], [1.291, 9.758, 24.451], [7.674, 9.74, 20.814], [6.542, 6.261, 24.453], [8.512, 6.335, 17.062], [-0.112, 6.252, 20.683], [6.194, 4.502, 20.36], [5.137, 2.792, 20.686], [-0.076, 2.613, 20.329], [1.144, 7.986, 20.432], [8.913, 6.222, 19.195], [2.656, 6.262, 22.979], [5.243, 1.008, 24.081], [4.099, 9.758, 24.505], [6.538, 2.758, 24.45], [5.256, 7.868, 14.285], [8.802, 9.668, 19.052], [9.351, 6.256, 24.503], [1.24, 4.509, 22.495], [2.281, 7.975, 18.657], [7.907, 2.756, 22.979], [7.907, 6.257, 22.978], [4.097, 2.762, 24.506], [2.428, 2.718, 20.852], [7.684, 2.738, 20.773], [2.469, 5.86, 14.204], [9.018, 4.504, 22.694], [5.239, 9.719, 20.07], [2.657, 2.761, 22.978], [6.49, 1.008, 22.494], [2.083, 1.152, 18.697], [5.242, 4.51, 24.082], [0.984, 4.498, 20.38], [6.488, 4.51, 22.495], [7.626, 6.271, 20.798], [1.24, 1.011, 22.493], [9.018, 8.008, 22.691], [6.162, 8.025, 20.352], [7.742, 6.1, 13.296], [2.423, 6.359, 20.762], [6.265, 1.049, 20.264], [2.344, 4.522, 18.983], [3.769, 8.01, 22.692], [9.35, 9.756, 24.505], [8.938, 2.898, 19.055], [7.612, 4.483, 18.875], [3.619, 6.158, 18.939], [5.125, 1.388, 18.646], [5.667, 6.189, 15.314], [3.129, 2.658, 17.08], [-0.374, 4.646, 18.761], [3.162, 9.672, 12.011], [1.445, 1.647, 16.735], [4.22, 3.946, 15.522], [4.376, 9.933, 17.492], [4.625, 1.963, 13.558], [10.206, 3.686, 11.808], [2.31, 9.711, 20.908], [0.3, 1.095, 14.953], [6.66, 7.061, 16.877], [5.052, 6.293, 20.498], [3.191, 6.129, 10.934], [2.085, 8.164, 12.792], [1.383, 6.332, 12.55], [6.801, 0.645, 13.276], [8.351, 1.136, 15.928], [3.083, 5.844, 16.803], [7.2, 4.428, 9.947], [5.138, 7.449, 18.186], [7.552, 8.041, 18.779], [0.528, 9.277, 14.258], [1.454, 4.571, 11.065], [10.078, 4.801, 16.008], [3.684, 2.768, 19.078], [4.627, 9.856, 13.702], [7.477, 8.559, 12.585], [7.936, 1.024, 18.738], [1.965, 10.123, 16.534]]}, "run_times": ["melt and quench of 2 cells with the learned potential PET-MAD, 64 runs (174 atoms): 2,868 to 5,263 s each on 4 vCPUs (AMD EPYC, Intel Xeon).", "r²SCAN relaxation, 127 runs (174 atoms): 126 to 1,047 s each on 16 vCPUs (AMD EPYC, Intel Xeon).", "HSE06 single point, 4 runs (174 atoms): 421 to 773 s each on 16 vCPUs (AMD EPYC)."]}